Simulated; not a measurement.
{"formula": "SnSe", "space_group": "Pnma", "property": "relaxed structure and ground state", "method": {"name": "r²SCANh", "program": "dft", "in_general": "The crystal is relaxed with density functional theory in a plane-wave PAW code, using r²SCANh, a hybrid of r²SCAN with a tenth of exact exchange, with spin. DFT starts from a learned potential's guess (PET-MAD or PET-OMat) where that lies near the starting structure, and from the starting structure too where the guess goes far. A few collinear magnetic orders are tried wherever a moment survives, and the relaxation keeps the starting symmetry unless such an order lowers it. All this is at 0 K, for perfectly ordered crystals, without zero-point energy, spin–orbit coupling, a Hubbard U or long-range dispersion forces. Here r²SCAN relaxes each crystal first and searches its magnetic orders. r²SCANh then relaxes it again on a coarser k-mesh, and its energy is corrected to the usual mesh by the change that r²SCAN shows between the two. That leaves an error of about 2 meV per atom in an insulator, and up to 20 in a metal. Where both functionals give a crystal no moments and a gap of over 0.15 eV, and r²SCAN shows that the coarser mesh displaces its structure, that is corrected in the same way."}, "values": {"volume_Å3_per_atom": 28.36, "density_g_per_cm3": 5.79, "formation_energy_eV_per_atom": -0.452, "band_gap_eV": 1.45, "least_direct_gap_eV": 1.8, "magnetic_order": "none"}, "structure": {"cell": {"a": 11.707, "b": 4.115, "c": 4.709}, "sites": [["Sn", "4c", 0.1212, 0.25, 0.1239], ["Se", "4c", 0.3513, 0.25, 0.008]], "relaxed_in": "r²SCANh", "starting_structure": "a calculated one from the Materials Project", "before_relaxation": {"space_group": "Pnma", "cell": {"a": 11.664, "b": 4.126, "c": 4.701}, "sites": [["Sn", "4c", 0.1188, 0.25, 0.1234], ["Se", "4c", 0.3514, 0.25, 0.0092]]}}, "notes_on_the_results": {"notes": ["Relaxed SnSe: space group Pnma, 8 atoms in the primitive cell, 28.36 Å³ per atom, 5.79 g/cm³", "Neighbours: Sn has 3 Se (1 at 2.75 and 2 at 2.76 Å) [SnSe₃ trigonal pyramid]. Se has 3 Sn (1 at 2.75 and 2 at 2.76 Å). The shortest Sn–Sn distance is 3.69 Å.", "The strongest bonds, judged by their lengths, form layers, and the shortest contact between those is Sn–Se at 3.60 Å.", "Formation energy: −0.452 eV per atom, from grey Sn (space group Fd-3m) and trigonal Se (space group P3_121).", "Magnetism: no moments.", "r²SCAN had relaxed the crystal to 28.29 Å³ per atom.", "Band gap (r²SCANh): 1.45 eV, indirect, from a point near k = (0, 0, 0.33) to a point near k = (0, 0.33, 0). The least direct gap is 1.80 eV, at a point near k = (0, 0.32, 0). On this structure r²SCAN's gap is 1.06 eV, and its least direct gap is 1.41 eV. Here k is in the reciprocal axes of the conventional cell."]}, "run_times": {"this_calculation": ["r²SCAN single point, 3 runs (8 atoms): from 11 s (30 k-points) to 41 s (40 k-points, spin-polarised) on 4 vCPUs (Intel Xeon), summing to 66 s.", "r²SCAN relaxation (8 atoms, 40 k-points, 9 steps): 61 s on 4 vCPUs (Intel Xeon).", "r²SCAN relaxation (8 atoms, 168 k-points, 9 steps): 28 s on 16 vCPUs (Intel Xeon).", "r²SCANh relaxation (8 atoms, 30 k-points, 8 steps): 9.4 min on 16 vCPUs (Intel Xeon).", "r²SCAN single point with band energies, 4 runs (8 atoms, 40 k-points): from 5 s (bands at 6 k-points) to 32 s (bands at 85 k-points) on 4 vCPUs (Intel Xeon), summing to 81 s.", "r²SCANh single point with band energies (8 atoms, 72 k-points, bands at 4 k-points): 83 s on 16 vCPUs (Intel Xeon).", "Together these used 3.2 vCPU-hours."]}}